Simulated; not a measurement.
{"formula": "Sr2BiCoO6", "space_group": "I4/m", "property": "band gap and magnetic moments under pressure", "method": {"name": "r²SCAN+U (U = 2.3 eV on Co), from cells of slightly less and more volume with the shape and atoms relaxed, at 0 K", "program": "dft", "known_error": "In our tests of r²SCAN on nine mostly stiff crystals without moments, the gap's dE/d ln V was on average 1.0 eV from the measured one and its dE/dP 7 meV per GPa, though a soft crystal's error per GPa can be many times that, and those tests say nothing of a magnet's slopes."}, "notes": ["The slopes leave out spin–orbit coupling, which can change them.", "The remaining notes are on the crystal's structure and ground state.", "In our tests on oxides, the gap in r²SCAN with a U missed measured ones by 0.5 eV on average, and was about as often too wide as too narrow.", "r²SCAN+U can choose the wrong magnetic order, or give one to a crystal that really has none."], "caution": "Some of these results are doubtful; see the notes after them.", "values": {"gap_slope_with_pressure_meV_per_GPa": -3.0, "gap_slope_with_log_volume_eV": 0.39, "least_direct_gap_slope_with_log_volume_eV": 0.39, "log_moment_slope_with_log_volume": 0.06, "hydrostatic_bulk_modulus_GPa": 132}, "structure": {"cell": {"a": 5.724, "c": 8.042}, "sites": [["Sr", "4d", 0, 0.5, 0.25], ["Bi", "2a", 0, 0, 0], ["Co", "2b", 0, 0, 0.5], ["O", "4e", 0, 0, 0.2642], ["O", "8h", 0.2008, 0.3026, 0]], "relaxed_in": "r²SCAN+U (U = 2.3 eV on Co)", "starting_structure": "a calculated one from the Alexandria database"}, "ground_state": {"method": "r²SCAN+U", "program": "dft", "energy_above_hull_meV_per_atom": 36, "band_gap_eV": 1.03, "band_gap_with_spin_orbit_eV": 1.03, "magnetic_order": "antiferromagnetic"}, "notes_on_the_results": {"notes": ["With 2% less and more volume (steps of 0.02 in ln V), and the shape and atoms relaxed, in the same magnetic order, the pressure changes by +2.79 and −2.47 GPa, which is a bulk modulus of 132 GPa. Each 1% of volume changes a by 0.42% and c by 0.15%.", "The r²SCAN+U gap changes by −5 meV when squeezed and by +10 meV when stretched, so dE/d ln V is 0.39 eV and dE/dP is −3.0 meV per GPa. The two sides differ, so that slope is rough.", "The gap stays direct, so the least direct gap has nearly the same slope.", "The integral of the spin density's size, which is 0.38 μB per atom, changes by −0.09% when squeezed and by +0.16% when stretched, so d ln m/d ln V is 0.06.", "Its elastic constants didn't settle whether the structure is mechanically stable, and these results are for it with its symmetry kept.", "A slope of under 1 eV in the volume is within the method's error, so even its sign is unsure."]}, "run_times": {"this_property": ["r²SCAN+U relaxation in a fixed cell, 5 runs (20 atoms, 150 k-points, spin-polarised): from 12 s (1 step) to 29 s (5 steps) on 16 vCPUs (AMD EPYC), summing to 1.8 min.", "r²SCAN+U single point with band energies, 3 runs (20 atoms, 150 k-points, spin-polarised): from 15 s (bands at 30 k-points) to 19 s (bands at 17 k-points) on 16 vCPUs (AMD EPYC), summing to 50 s.", "Together these used 42 vCPU-minutes."]}}